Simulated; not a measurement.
{"property": "core-level binding energies and their shifts (XPS)", "surface": "fluorinated wurtzite ZnO(10-10), with 11.9 F per nm²", "species": "WF6 (tungsten hexafluoride), after a reaction on the surface. It is split into F5W (bonded to the surface's O and Zn) and F (bonded to the surface's Zn). Within the adsorbate 1 W–F bond opened. Within the slab 3 Zn–O bonds opened and 1 Zn–O bond formed.", "structure_from": "r²SCAN+rVV10 in our DFT code relaxed it, after a search with a learned potential. That search was for the whole adsorbate and met this product on the way, so other products may lie lower, and the barrier to it wasn't calculated. In that functional it lies at -1.20 eV from the clean slab and the free adsorbate.", "series": ["Core levels of the products of the adsorption of compounds of W on fluorinated wurtzite ZnO(10-10), with 11.9 F per nm², changing the ligands", "Core levels of the products of the adsorption of the compounds MF6 on fluorinated wurtzite ZnO(10-10), with 11.9 F per nm², changing the central atom M", "Core levels of the products of the adsorption of WF6 on fluorinated crystalline oxides, changing the oxide", "Core levels of the products of the adsorption of WF6 on wurtzite ZnO(10-10), changing how the surface is ended"], "slab": "The slab was cut from the bulk crystal, with 4 bilayers, of which the lowest 2 are held. Some of the top layer's O were each exchanged for two F, at places that were sought with the learned potential PET-MAD and ranked in r²SCAN+rVV10. That layer is an oxyfluoride, with about a quarter of the F below the surface. Its back has the same ending, which is held too. Here its cell has 38 F, 64 Zn, 48 O and W in all, on 1.34 nm², which makes 0.75 of the added species per nm². The clean face is metastable, as a rearranged form of a slab of 144 atoms lies about 1.6 eV lower in r²SCAN+rVV10.", "definition": "A binding energy is the energy that takes one electron out of that atom's core shell, with the other electrons relaxed and the nuclei held, as in the main line of an X-ray photoelectron spectrum (XPS). It counts from the clean face's vacuum level, with the substrate's own lines held where they are on the clean face, as spectra are aligned in practice. A measured spectrum counts from the sample's Fermi level, and so lies several eV lower, so it's the distances between the lines here, the substrate's included, that compare with one. A shift is this line less the other, so that a positive one is a higher binding energy. Its initial-state part is the change in the depth of the shell's Kohn–Sham level without a hole, and its final-state part is the rest, which is negative where the hole is better screened. Satellites, multiplets and vibrations are left out.", "method": "Plane-wave PAW DFT in VASP 6.6.1, in r²SCAN, HSE06 and PBEsol, all on that one structure, with a cutoff of 450 eV, real-space projectors, Gaussian smearing of 0.05 eV, the Γ point, and the Coulomb kernel cut off across the vacuum. The PAW files are F, Zn, O and W_sv_GW. Each energy is the difference of two self-consistent total energies, with and without the hole (ΔSCF). The hole is spherical and has no spin, and the rest of the core is frozen. The runs have no spin. The electron leaves the slab. Our own classical correction turns the thin slab, with a hole in every cell, into a thick solid with one hole. It treats the hole as a charge in a layered dielectric (after Komsa and Pasquarello, Phys. Rev. Lett. 110, 095505, 2013), whose permittivity is the slab's own answer to a field in r²SCAN. With a hole the bands' fillings are held, with few or no empty bands, so VASP's warnings of too few bands and of their order are expected. The energy is minimised until a step gains under 3 meV, or for at most 16 steps (twice, if those still gain over 30), in PBEsol from the ground state's orbitals, and then in each other functional from the last one's. That aims at the state which grows out of the ground state, though where the hole pulls an empty level down, electrons can drift into it. Charges are Bader's, from critic2, and count the hole's own. They're only a rough guide to a shift, since a hole makes its atom's basin swell, and the border between two atoms of one element moves easily. So a species' gain of Bader electrons overstates what the hole draws from the slab, most of all where its atom is bonded to the surface. A bond here is a distance within about 0.4 Å of the sum of two covalent radii.", "scale": "The calculation gives only differences, so each functional is made to match one measured line of each element, which no shift depends on: W 4f7/2 at 31.4 eV from the Fermi level in tungsten (as given by the X-Ray Data Booklet), with HSE06 made to match r²SCAN on a smaller cell of it; F 1s at 694.31 eV in HF gas (as given by Beach, 1985); Zn 2p3/2 at 1021.8 eV from the Fermi level in zinc (as given by the X-Ray Data Booklet), with HSE06 made to match r²SCAN on ZnMe2 gas instead; O 1s at 539.9 eV in H2O gas (as given by Ozaki et al., 2016). ", "known_errors": "Our lab check was on OH, water and small molecules on oxides, half of them on TiO₂. r²SCAN missed 14 measured shifts between two lines of one element in one sample by 0.30 eV on average, or 11% of their mean size (HSE06 by 0.31 eV and PBEsol by 0.29 eV), and by 1.1 at most, and had the right sign in 14 of the 14 of 0.2 eV or more. It missed 4 distances between lines of unlike elements by 0.34 eV on average, or 0.16% (HSE06 by 0.26 eV and PBEsol by 0.53 eV), and by 0.5 at most. That met our own marks. It had no case like this one, with such a species on this sort of substrate, so these values' errors may be larger. A transition metal's own line in a compound is less sure: r²SCAN missed 6 measured shifts of Ti, Cr, Fe and Co between gases by 0.45 eV on average, or 18% (HSE06 by 0.30 eV). The scale of W and Zn is set in a metallic crystal, and carries over to other materials less well. On such scales r²SCAN's binding energies of gases were off from measurements by -0.1 to +0.1 eV for Sn, -1.2 to -0.3 eV for Ti, -1.1 to -0.3 eV for Cr, +0.3 to +0.4 eV for Fe and +0.2 to +0.9 eV for Co (at most 0.3%), and no other element was tested. A distance between such a line and another element's has that error too, and shifts between like compounds should be surer. On the molecules by which we chose the PAW files, r²SCAN's shifts differed on average from those of all-electron PySCF, whose whole core relaxes, by 0.07 eV for W (1%; 4 molecules; 0.03 eV in the final-state part alone), 0.03 eV for F (3%; 8 molecules; 0.01 eV in the final-state part alone), 0.14 eV for Zn (6%; 3 molecules; 0.29 eV in the final-state part alone) and 0.03 eV for O (2%; 8 molecules; 0.05 eV in the final-state part alone). In tests on a few insulators and semiconductors, a line moved by 0.03 eV on average and 0.16 at most with the holes twice as far apart, at the same coverage (21 holes, in PBEsol); by 0.03 eV on average and 0.10 at most with a thicker slab (9 holes, in PBEsol); by 0.01 eV on average and 0.08 at most with a finer k-mesh (15 holes, in PBEsol); by 0.03 eV on average and 0.13 at most with a cutoff of 600 eV and exact projectors (9 holes, in r²SCAN). Between our thin slabs of one compound, the distance of the substrate's own lines from each other varies by up to about 0.4 eV (0.7 in SrTiO₃). No shift of a surface species from a free molecule was checked against measurements, and such a one also has the error of the face's vacuum level. The lines are for this coverage, and include the field of the species in the other cells. In three PBEsol tests outside metals, a quarter of the coverage moved a line by 0.14 to 0.37 eV, or 14 to 27% of the species' change to the vacuum level. A line also depends on its structure: bonds 0.02 Å shorter moved one molecule's Hf 4f by 0.22 eV.", "not_calculated": "The lines of 4 further sorts of atom in or beside the species.", "substrate": {"about": "Its own lines are of a hole on one atom near the clean slab's middle, which is only 6 Å under its outermost atoms, moved by their initial-state shifts to the mean of that element's atoms there.", "binding_energy_eV": {"Zn 2p3/2": {"r²SCAN": 1027.9, "HSE06": 1028.14, "PBEsol": 1027.7}, "O 1s": {"r²SCAN": 537.17, "HSE06": 537.24, "PBEsol": 537.19}}, "standard_deviation_of_those_atoms'_levels_in_r²SCAN_eV": {"Zn": 0.08, "O": 0.09}, "electronic_permittivity_in_the_slab's_middle_in_r²SCAN": 4.3, "change_of_the_vacuum_level_from_the_clean_face's_in_r²SCAN_eV": -0.12}, "lines": [{"line": "W 4f7/2", "atom": "W1", "which_is": "W in F6W, bonded to 6 F, and to O of the surface", "atoms_like_it_with_itself": 1, "bond_lengths_ang": {"F": [1.84, 1.84, 1.92, 1.96, 1.98, 2.45], "surface O": [1.73]}, "height_over_the_clean_face's_outermost_heavy_atom_ang": 0.5, "doubt": "Its energy was slow to settle, probably as electrons drifted into a level that the hole pulls down. So every functional's value may include some or all of that transfer, and a measured line may be split, or lie higher. The functionals differ by over 1 eV, which is far more than usual.", "binding_energy_eV": {"r²SCAN": 43.85, "HSE06": 44.59, "PBEsol": 43.16}, "shifts": [{"from": "free WF6's W bonded to 6 F", "eV": {"r²SCAN": -2.02, "HSE06": -1.85, "PBEsol": -2.02}, "initial-state_part_in_r²SCAN_eV": -0.14, "final-state_part_in_r²SCAN_eV": -1.88}], "in_r²SCAN": {"bader_charge_without_and_with_the_hole_e": [3.28, 3.1], "species'_gain_of_bader_electrons_with_the_hole": 0.61, "correction_for_the_hole's_images_already_included_eV": 2.73}}, {"line": "F 1s", "atom": "F2", "which_is": "F in F6W, bonded to W, and to 2 Zn of the surface", "atoms_like_it_with_itself": 1, "bond_lengths_ang": {"W": [2.45], "surface Zn": [1.97, 1.97]}, "height_over_the_clean_face's_outermost_heavy_atom_ang": -1.9, "binding_energy_eV": {"r²SCAN": 692.11, "HSE06": 692.2, "PBEsol": 691.86}, "shifts": [{"from": "free WF6's F bonded to W", "eV": {"r²SCAN": -1.28, "HSE06": -1.25, "PBEsol": -1.48}, "initial-state_part_in_r²SCAN_eV": 0.18, "final-state_part_in_r²SCAN_eV": -1.46}], "in_r²SCAN": {"bader_charge_without_and_with_the_hole_e": [-0.76, -0.05], "species'_gain_of_bader_electrons_with_the_hole": 0.22, "correction_for_the_hole's_images_already_included_eV": 2.55}}, {"line": "F 1s", "atom": "F3", "which_is": "F in F6W, bonded to W, and to Zn of the surface", "atoms_like_it_with_itself": 3, "bond_lengths_ang": {"W": [1.98], "surface Zn": [2.11]}, "height_over_the_clean_face's_outermost_heavy_atom_ang": -0.6, "binding_energy_eV": {"r²SCAN": 692.08, "HSE06": 692.22, "PBEsol": 691.84}, "shifts": [{"from": "free WF6's F bonded to W", "eV": {"r²SCAN": -1.31, "HSE06": -1.23, "PBEsol": -1.5}, "initial-state_part_in_r²SCAN_eV": -0.08, "final-state_part_in_r²SCAN_eV": -1.23}], "in_r²SCAN": {"bader_charge_without_and_with_the_hole_e": [-0.69, -0.01], "species'_gain_of_bader_electrons_with_the_hole": 0.22, "range_of_the_like_atoms'_initial-state_shifts_from_this_one_eV": [-0.21, 0.3], "correction_for_the_hole's_images_already_included_eV": 2.7}}, {"line": "F 1s", "atom": "F4", "which_is": "F in F6W, bonded to W", "atoms_like_it_with_itself": 2, "bond_lengths_ang": {"W": [1.84]}, "height_over_the_clean_face's_outermost_heavy_atom_ang": 1.8, "doubt": "Its energy was slow to settle, probably as electrons drifted into a level that the hole pulls down. So every functional's value may include some or all of that transfer, and a measured line may be split, or lie higher. ", "binding_energy_eV": {"r²SCAN": 692.09, "HSE06": 692.26, "PBEsol": 691.91}, "shifts": [{"from": "free WF6's F bonded to W", "eV": {"r²SCAN": -1.31, "HSE06": -1.19, "PBEsol": -1.43}, "initial-state_part_in_r²SCAN_eV": -0.08, "final-state_part_in_r²SCAN_eV": -1.23}], "in_r²SCAN": {"bader_charge_without_and_with_the_hole_e": [-0.56, 0.07], "species'_gain_of_bader_electrons_with_the_hole": 0.27, "correction_for_the_hole's_images_already_included_eV": 2.94}}, {"line": "Zn 2p3/2", "atom": "Zn5", "which_is": "surface Zn bonded to O and 2 F, and to 2 F of the species", "atoms_like_it_with_itself": 1, "bond_lengths_ang": {"O": [1.94], "F": [1.96, 2.0], "species F": [1.97, 2.11]}, "height_over_the_clean_face's_outermost_heavy_atom_ang": -2.7, "binding_energy_eV": {"r²SCAN": 1029.06, "HSE06": 1029.37, "PBEsol": 1028.69}, "shifts": [{"from": "the substrate's own line", "eV": {"r²SCAN": 1.16, "HSE06": 1.23, "PBEsol": 0.99}, "initial-state_part_in_r²SCAN_eV": 0.44, "final-state_part_in_r²SCAN_eV": 0.72}], "in_r²SCAN": {"bader_charge_without_and_with_the_hole_e": [1.44, 2.05], "correction_for_the_hole's_images_already_included_eV": 2.47}}, {"line": "O 1s", "atom": "O6", "which_is": "surface O bonded to Zn, and to W of the species", "atoms_like_it_with_itself": 1, "bond_lengths_ang": {"Zn": [1.97], "species W": [1.73]}, "height_over_the_clean_face's_outermost_heavy_atom_ang": 0.2, "doubt": "Its energy was slow to settle, probably as electrons drifted into a level that the hole pulls down. So every functional's value may include some or all of that transfer, and a measured line may be split, or lie higher. ", "binding_energy_eV": {"r²SCAN": 538.72, "HSE06": 538.94, "PBEsol": 538.55}, "shifts": [{"from": "the substrate's own line", "eV": {"r²SCAN": 1.54, "HSE06": 1.69, "PBEsol": 1.35}, "initial-state_part_in_r²SCAN_eV": 1.02, "final-state_part_in_r²SCAN_eV": 0.52}], "in_r²SCAN": {"bader_charge_without_and_with_the_hole_e": [-0.94, -0.6], "correction_for_the_hole's_images_already_included_eV": 2.8}}, {"line": "Zn 2p3/2", "atom": "Zn7", "which_is": "surface Zn bonded to 2 O and F, and to F of the species", "atoms_like_it_with_itself": 1, "bond_lengths_ang": {"O": [1.91, 1.94], "F": [1.95], "species F": [1.97]}, "height_over_the_clean_face's_outermost_heavy_atom_ang": -2.7, "binding_energy_eV": {"r²SCAN": 1028.64, "HSE06": 1028.91, "PBEsol": 1028.35}, "shifts": [{"from": "the substrate's own line", "eV": {"r²SCAN": 0.74, "HSE06": 0.78, "PBEsol": 0.66}, "initial-state_part_in_r²SCAN_eV": 0.29, "final-state_part_in_r²SCAN_eV": 0.45}], "in_r²SCAN": {"bader_charge_without_and_with_the_hole_e": [1.35, 1.96], "correction_for_the_hole's_images_already_included_eV": 2.47}}, {"line": "Zn 2p3/2", "atom": "Zn8", "which_is": "surface Zn bonded to 2 F and O, and to F of the species", "atoms_like_it_with_itself": 1, "bond_lengths_ang": {"F": [1.9, 2.0], "O": [1.9], "species F": [2.16]}, "height_over_the_clean_face's_outermost_heavy_atom_ang": -1.1, "binding_energy_eV": {"r²SCAN": 1028.32, "HSE06": 1028.57, "PBEsol": 1028.06}, "shifts": [{"from": "the substrate's own line", "eV": {"r²SCAN": 0.42, "HSE06": 0.44, "PBEsol": 0.36}, "initial-state_part_in_r²SCAN_eV": -0.48, "final-state_part_in_r²SCAN_eV": 0.9}], "in_r²SCAN": {"bader_charge_without_and_with_the_hole_e": [1.46, 2.08], "correction_for_the_hole's_images_already_included_eV": 2.59}}], "agreement_of_the_functionals": {"shifts_whose_sign_they_agree_on": 8, "shifts_whose_sign_they_disagree_on": 0, "their_mean_span": "0.21 eV, or 17% of the shifts' mean size"}, "clean_face's_top_atoms'_binding_energies_in_r²SCAN_eV": ["F bonded to 2 Zn, 0.0 Å deep: 690.70", "Zn bonded to 2 O and 2 F, 1.2 Å deep: 1028.17", "O bonded to 3 Zn, 1.8 Å deep: 536.53", "F bonded to 3 Zn, 1.9 Å deep: 691.98", "Zn bonded to 3 F and O, 1.4 Å deep: 1028.73", "Zn bonded to 3 O and F, 2.6 Å deep: 1027.94", "O bonded to 4 Zn, 2.6 Å deep: 536.99", "F bonded to 2 Zn, 0.6 Å deep: 691.15"], "structure": {"about": "In Å, with z along the outward normal. The atoms with lines are numbered, and the rest of the species and the slab's nearest atoms follow.", "cell_ang": [[12.903, 0.0, 0.0], [0.0, 10.392, 0.0], [0.0, 0.0, 25.0]], "atoms": ["W1 0.00 0.00 0.00", "F2 0.25 -0.15 -2.43", "F3 -1.51 0.70 -1.08", "F4 -1.26 0.53 1.24", "Zn5 -1.50 0.37 -3.17", "O6 -0.49 -1.64 -0.29", "Zn7 1.77 0.82 -3.22", "Zn8 2.99 -1.99 -1.58", "F 1.81 -0.50 -0.57", "F 0.70 1.70 -0.56", "F 0.93 -0.13 1.58", "O 2.09 -2.52 -3.17", "F 4.80 -2.14 -1.01", "O 1.75 2.72 -3.01", "O -1.45 0.00 -5.07", "O 1.74 0.08 -5.00", "F 3.39 0.02 -2.47", "F -3.16 -0.48 -2.57", "Zn 0.02 -3.40 -0.99", "F -1.65 2.34 -3.41", "F 1.85 -3.21 -0.48", "Zn 0.50 3.60 -1.62", "F 2.13 3.85 -0.58", "F -2.02 -3.59 -1.14", "F -1.37 3.48 -1.10", "Zn -3.08 3.06 -1.86", "Zn 1.76 3.26 -4.91", "F -1.61 -2.63 -3.42", "F 5.25 -2.77 -3.45", "Zn -1.45 -1.95 -5.27", "Zn 1.78 -4.37 -3.21", "Zn 3.33 0.67 -5.97", "Zn 3.40 3.18 -1.85", "Zn 0.18 0.67 -6.00", "Zn 1.81 -1.90 -4.93"]}, "run_times": ["the ground state of a slab in VASP, in PBEsol and then r²SCAN and then HSE06, with its answer to a field (151 atoms): 4,403 s on 16 vCPUs (AMD EPYC).", "a core hole of a slab in VASP, in PBEsol and then r²SCAN and then HSE06, 8 runs (151 atoms): 3,581 to 5,460 s each on 16 vCPUs (AMD EPYC, Intel Xeon)."]}